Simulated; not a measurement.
{"formula": "Mg3Co2Si", "space_group": "Fd-3m", "property": "Bader charges", "method": {"name": "r²SCAN, with Bader's analysis of the density", "program": "our DFT code", "known_error": "In our tests on over 100 crystals, our DFT code's and VASP's mean charges of an element differed by 0.01 e in the median, and by about 0.3 e at most, in perchlorates, where our DFT code's match a calculation with all the electrons."}, "notes": ["A Bader charge is not an oxidation state: in a salt it's usually smaller, and in an alloy it also counts how the atoms share the space.", "Our own script averages the atoms' charges, and gives any maximum of the density on a bond between two like atoms of a non-metal or metalloid to those atoms.", "Electrons between the atoms, as in an electride, count as an atom's unless the density has a maximum there.", "The remaining notes are on the crystal's structure and ground state.", "r²SCAN puts the magnetic metals Cr, Fe and Co too low in energy beside many of their compounds, so one that has been made can seem unstable, most of all where that element is among its competing phases.", "r²SCAN can give a metal moments that are too large, or that the real one lacks, and can choose the wrong order."], "values": {"mean_charges_e": {"Mg": 1.46, "Co": -1.83, "Si": -0.71}, "mean_basin_volumes_Å3": {"Mg": 7.0, "Co": 25.1, "Si": 18.0}}, "structure": {"origin_choice": 2, "cell": {"a": 11.257}, "sites": [["Mg", "48f", 0.4277, 0.125, 0.125], ["Co", "32e", 0.2034, 0.2034, 0.2034], ["Si", "16c", 0, 0, 0]], "relaxed_in": "r²SCAN", "starting_structure": "a guess, made by putting other elements into another crystal's structure, and relaxing or resizing it with learned potentials"}, "ground_state": {"method": "r²SCAN", "program": "our DFT code", "energy_above_hull_meV_per_atom": 11, "magnetic_order": "antiferromagnetic"}, "run_times": {"this_property": ["Our DFT code, r²SCAN single point with Bader charges (24 atoms, 7×7×7 k-mesh, spin-polarised): 46 s on 16 vCPUs (AMD EPYC)."]}}